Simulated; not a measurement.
{"formula": "BaCeAgTe2Se", "space_group": "Cmcm", "property": "relaxed structure and formation energy", "method": {"name": "r²SCAN+rVV10", "program": "dft"}, "notes": ["A learned potential took the relaxation's first steps, and DFT finished it. No distortion of lower symmetry was looked for, except any that an order of spins or orbitals brings, so the crystal may be unstable against one.", "The values with spin–orbit coupling rest on a further run, with no atom moved and the spins started along c. All the others leave it out.", "The hull is built from a list of measured and predicted phases of these elements, in the same method. Most of those were relaxed by a learned potential and then loosely by DFT, which in a few left the potential's cell as it was.", "In our tests the cohesive energies of 22 transition metals missed by 0.4 eV per atom on average, and a compound carries its elements' errors in proportion.", "Our list of phases has no other structure of this formula, so none was compared.", "r²SCAN leaves the 4f electron of trivalent Ce at the Fermi level, which can make an insulator a metal. A partly filled 4f shell has several states in r²SCAN, and a calculation can end in one that is up to 0.1 eV per atom above the lowest.", "Its gap is called direct or indirect in the zone of the magnetic cell, which is twice as large as the crystal's primitive cell and folds its bands.", "Beside the open 4f shell of trivalent Ce, Eu or Yb, the gap in r²SCAN+rVV10 usually opens at the 4f levels, and was 4 to 8 times too narrow in our tests on five oxides.", "r²SCAN+rVV10 can choose the wrong magnetic order, or give one to a crystal that really has none.", "The moment on Ce is the spin alone, without the orbital moment, which opposes the spin and is usually larger."], "caution": "Some of these results are doubtful; see the notes after them.", "values": {"formation_energy_eV_per_atom": -1.623, "energy_above_hull_meV_per_atom": 0, "cohesive_energy_eV_per_atom": 4.53, "band_gap_eV": 0.76, "gap_is_direct": false, "least_direct_gap_eV": 0.77, "density_g_per_cm3": 6.33, "volume_Å3_per_atom": 31.47, "magnetic_order": "antiferromagnetic", "kind_of_order_is_decided_in_this_method": false, "net_moment_μB_per_formula_unit": 0.0, "formation_energy_with_spin_orbit_eV_per_atom": -1.617, "band_gap_with_spin_orbit_eV": 0.71, "dimensions_of_bonding": 3, "is_polar": false, "nearest_neighbours_Å": {"Ag–Se": 2.71, "Ag–Te": 2.79, "Ce–Se": 3.0, "Ba–Se": 3.3}, "neighbours": {"Ag": "2 Se at 2.71 Å, 2 Te at 2.79 Å and 4 Ce at 3.62 Å [AgSe₂Te₂ tetrahedron, angles 101 to 114°]", "Ba": "2 Se at 3.30 Å and 6 Te (4 at 3.60 and 2 at 3.69 Å)", "Ce": "2 Se at 3.00 Å, 4 Te at 3.20 Å and 4 Ag at 3.62 Å [CeSe₂Te₄ octahedron, angles 87 to 93°]", "Te": "1 Ag at 2.79 Å, 2 Ce at 3.20 Å and 3 Ba (2 at 3.60 and 1 at 3.69 Å)", "Se": "2 Ag at 2.71 Å (114° apart), 2 Ce at 3.00 Å and 2 Ba at 3.30 Å"}, "shortest_distances_of_other_pairs_Å": {"Ag–Ba": 3.89}, "lowest_mixture_of_other_formulas": [{"formula": "BaCeAgTe3", "space_group": "Cmcm", "share_of_atoms": 0.5, "formation_energy_eV_per_atom": -1.511, "structure_is_by_analogy": true}, {"formula": "BaCe2Se4", "space_group": "Pnma", "share_of_atoms": 0.292, "formation_energy_eV_per_atom": -2.292, "structure_is_by_analogy": true}, {"formula": "BaAg2Te2", "space_group": "Pnma", "share_of_atoms": 0.208, "formation_energy_eV_per_atom": -0.917, "structure_is_from": "the Materials Project"}], "energy_above_that_mixture_meV_per_atom": -8}, "structure": {"cell": {"a": 4.543, "b": 14.88, "c": 11.172}, "sites": [["Ag", "4c", 0, 0.474, 0.25], ["Ba", "4c", 0, 0.7352, 0.25], ["Ce", "4a", 0, 0, 0], ["Te", "8f", 0, 0.3548, 0.0576], ["Se", "4c", 0, 0.0738, 0.25]], "relaxed_in": "r²SCAN+rVV10", "before_relaxation": {"source": "a calculated one from the Open Quantum Materials Database", "space_group": "Cmcm", "cell": {"a": 4.55, "b": 15.096, "c": 11.326}, "sites": [["Ag", "4c", 0, 0.4719, 0.25], ["Ba", "4c", 0, 0.7352, 0.25], ["Ce", "4a", 0, 0, 0], ["Te", "8f", 0, 0.3537, 0.0579], ["Se", "4c", 0, 0.0749, 0.25]]}}, "notes_on_the_results": {"notes": ["Through its 2 Te and 2 Se, Ag shares edges with 3 Ba and 4 Ce, and corners with 2 Ag (Ag–Se–Ag 114°) and 4 Ba. Through its 6 Te and 2 Se, Ba shares faces with 2 Ba, edges with 3 Ag, 4 Ba and 6 Ce, and corners with 4 Ag and 4 Ce. Through its 4 Te and 2 Se, Ce shares edges with 4 Ag, 6 Ba and 2 Ce, and corners with 4 Ba and 2 Ce (Ce–Se–Ce 137°).", "The formation energy is relative to fcc Ag, bcc Ba, fcc Ce, trigonal Te and trigonal Se.", "The magnetic order is undecided, since the states that were compared may fill their orbitals differently."], "on_the_method": {"known_error": "On compounds with a large volume per atom in our tests, it missed measured formation enthalpies by 0.06 eV per atom and volumes by 1.7% on average. Its competing phases and elements may have used any of our builds. Put on one zero, their energies agreed within 0.13 meV per atom in nine of ten, but about one magnetic run in fifty ended in another state."}}, "run_times": {"relaxation_and_ground_state": ["The learned potential PET-MAD, first guess at the structure, which DFT may not use (12 atoms): 14 s on 4 vCPUs (AMD EPYC).", "r²SCAN+rVV10 single point, 3 runs (12 atoms, spin-polarised): from 2.1 min (48 k-points, light settings) to 12 min (24 k-points) on 4 vCPUs (Intel Xeon), summing to 16 min.", "r²SCAN+rVV10 single point, 11 runs (spin-polarised): from 38 s (12 atoms, 48 k-points, light settings) to 36 min (24 atoms, 60 k-points) on 16 vCPUs (Intel Xeon), summing to 64 min.", "r²SCAN+rVV10 relaxation (12 atoms, 81 k-points, spin-polarised, 6 steps): 6.1 min on 16 vCPUs (Intel Xeon).", "r²SCAN+rVV10 single point (12 atoms, 48 k-points, light settings): 20 s on 4 vCPUs (Intel Xeon).", "r²SCAN+rVV10 single point, with its SCF unconverged (24 atoms, 60 k-points, spin-polarised): 7.9 min on 16 vCPUs (AMD EPYC).", "r²SCAN+rVV10 single point with band energies, with its SCF unconverged, 2 runs (24 atoms, 60 k-points, spin-polarised): 9.7 min (bands at 31 k-points) and 15 min (bands at 87 k-points) on 16 vCPUs (Intel Xeon).", "r²SCAN+rVV10 single point with band energies, 2 runs (24 atoms, 60 k-points, spin-polarised): 16 min (bands at 31 k-points) and 18 min (bands at 87 k-points) on 32 vCPUs (Intel Xeon).", "r²SCAN+rVV10 single point with band energies (24 atoms, 20 k-points, bands at 14 k-points, spin-polarised): 14 min on 16 vCPUs (Intel Xeon).", "r²SCAN+rVV10+SOC single point with band energies (24 atoms, 20 k-points, bands at 14 k-points): 3.9 min on 16 vCPUs (Intel Xeon).", "Together these used 52 vCPU-hours."]}}